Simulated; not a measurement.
{"material": "amorphous Be₀.₈Al₀.₂O₁.₁ on monolayer MoS₂", "family": "amorphous insulators on monolayer channels", "design": {"channel": "MoS2", "host": "Be", "guest": "Al", "share": 0.2, "nitrogen": 0}, "what": "one periodic stack of amorphous Be₀.₈Al₀.₂O₁.₁ and monolayer MoS₂, with two interfaces", "formula": "Al16Be64Mo12H8O92S24", "method": "A stack is periodic, with one perfect trigonal prismatic sheet of 12 formula units between the two faces of a film of the insulator. The film was melted and quenched alone by the learned potential PET-MAD, with every mass set to 25 u, and four hydrogens on each face, which extra anions balance (two H₂O in an oxide). Restraints kept it within 21 Å, the anions apart, and each hydrogen on an anion near its face. That potential, with D3's dispersion, laid the sheet on the film and set the stack's height. Then r²SCAN+rVV10 relaxed its atoms for up to about eight steps at Γ, and r²SCAN at one other k-point lined up the sheet and the film's middle by the potentials at their atoms. The insulator's edges are medians over 6 cells of the glass alone, which PET-MAD quenched and r²SCAN relaxed. They are from PBE0 with 1/ε∞ of exact exchange, in one snapshot of PET-MAD's zero-point and 300 K vibrations. The sheet is cut from the 2H crystal, as r²SCAN+rVV10 relaxes that. Its edges are the free sheet's in HSE06, each moved as spin–orbit coupling moves r²SCAN's. The code is our DFT code, but for the crystal, the spin–orbit shifts and the glass's ε∞, which are VASP's.", "check_against_measurements": {"summary": "This method failed its check, against 20 barriers for holes by photoemission on MoS₂ and WS₂ of one or more layers. A change of insulator was 1.31 eV off (root mean square), where 0.5 was allowed and predicting no change gives 1.28. The values were 1.0 eV off, and the worst, one each of TiO₂ and ZnO, 2.5 eV. Three changes of channel on silica were 0.95 eV off, against 0.57. Six conduction edges by internal photoemission were from 0.4 eV too low to 1.4 eV too high. These figures are from before hydrogen was tethered to the anions in the melt. The channel's gap, which the barrier for electrons subtracts, is unchecked, as are the density, the permittivity and the bonds.", "properties": {}}, "caveats": ["The barriers rest on the dipoles of the film's faces, which the potential and the assumed amount of hydrogen set, and the standard errors leave that out. The potential feels no long-range field, and nothing keeps a film unpolarised. So a stack's barriers are for the film's middle, between faces whose own can differ by 2 eV. An insulator that is grown on a sheet may meet it quite differently, and its screening of the sheet's gap isn't included.", "A stack has a gap if r²SCAN gives it over 0.3 eV at its one k-point. The others are averaged in, and the mean is unsound if they are the majority.", "By our own rule, a cell is partly crystallised if its cations' strongest Bragg peak is over half a perfect crystal's. Glassy ones have 0.15 to 0.4 of it, and some lie between.", "The hybrid's gaps of these glasses can miss those of real films by about 2 eV either way. Silica's is 9.9 eV against a measured 8.9 (Afanas'ev and Stesmans, 2000).", "The quick quench leaves defects in some films, such as molecules of water, or silicon with under four anions."], "this_stack": {"electron_barrier_ev": 3.216, "hole_barrier_ev": 2.696, "r2scan_gap_at_one_k_point_ev": 2.122}, "mean_of_all_stacks": {"electron_barrier_ev": 3.667, "hole_barrier_ev": 2.246, "percent_with_a_gap": 100.0}, "partly_crystallised": false, "strongest_bragg_peak_of_the_cations": 0.166, "closest_pair_across_without_hydrogen": {"atoms": "S–O", "angstrom": 3.07}, "hydrogens_on_no_anion": 0, "oxygens_with_two_or_more_hydrogens": 1, "quench_ps": 15.3, "structure_from_learned_potential": {"lattice_angstrom": [[11.0, 0.0, 0.0], [-5.5, 9.526, 0.0], [0.0, 0.0, 26.614]], "sites_fractional": [["Mo", 0.1719, 0.6692, 0.0559], ["S", 0.8393, 0.336, 0.9976], ["S", 0.8387, 0.3365, 0.1143], ["Mo", 0.3373, 0.0023, 0.0556], ["S", 0.0063, 0.671, 0.9981], ["S", 0.0057, 0.6705, 0.1144], ["Mo", 0.1719, 0.1695, 0.0558], ["S", 0.8389, 0.836, 0.9974], ["S", 0.8386, 0.8366, 0.1142], ["Mo", 0.3379, 0.5026, 0.0556], ["S", 0.0057, 0.1699, 0.9973], ["S", 0.0056, 0.1695, 0.114], ["Mo", 0.505, 0.8359, 0.0554], ["S", 0.1713, 0.5027, 0.9975], ["S", 0.1721, 0.5031, 0.1142], ["Mo", 0.505, 0.3377, 0.0556], ["S", 0.1711, 0.0029, 0.9973], ["S", 0.1718, 0.0033, 0.1145], ["Mo", 0.6721, 0.6699, 0.0557], ["S", 0.3383, 0.3363, 0.9973], ["S", 0.3383, 0.3369, 0.114], ["Mo", 0.8396, 0.0028, 0.0555], ["S", 0.5053, 0.6692, 0.9972], ["S", 0.5048, 0.6697, 0.1139], ["Mo", 0.6723, 0.1699, 0.0557], ["S", 0.3379, 0.8358, 0.9972], ["S", 0.3383, 0.836, 0.114], ["Mo", 0.8384, 0.5033, 0.056], ["S", 0.5052, 0.1703, 0.9974], ["S", 0.5045, 0.1708, 0.1136], ["Mo", 0.0052, 0.8369, 0.056], ["S", 0.6719, 0.5036, 0.9974], ["S", 0.6714, 0.5039, 0.1143], ["Mo", 0.0056, 0.3362, 0.0559], ["S", 0.6725, 0.0034, 0.9972], ["S", 0.6729, 0.0027, 0.1135], ["O", 0.9631, 0.86, 0.5284], ["Be", 0.7361, 0.1408, 0.5542], ["Be", 0.8988, 0.5677, 0.6648], ["Be", 0.226, 0.4042, 0.687], ["Be", 0.9455, 0.9437, 0.766], ["Be", 0.3208, 0.034, 0.5862], ["O", 0.7161, 0.6705, 0.4889], ["O", 0.071, 0.7832, 0.3046], ["Be", 0.8044, 0.7955, 0.5262], ["O", 0.4325, 0.6933, 0.36], ["O", 0.5328, 0.4705, 0.5472], ["Be", 0.8372, 0.8454, 0.8509], ["O", 0.701, 0.2588, 0.2971], ["O", 0.1675, 0.7915, 0.4878], ["O", 0.933, 0.3718, 0.834], ["O", 0.227, 0.741, 0.6391], ["Al", 0.585, 0.8358, 0.4839], ["Be", 0.368, 0.1767, 0.5022], ["O", 0.9719, 0.4243, 0.3467], ["O", 0.4526, 0.8742, 0.2879], ["O", 0.1755, 0.8199, 0.8253], ["O", 0.9102, 0.759, 0.856], ["O", 0.7765, 0.4637, 0.5242], ["O", 0.6226, 0.7898, 0.4276], ["Be", 0.2547, 0.7394, 0.8206], ["O", 0.5328, 0.3579, 0.6348], ["O", 0.401, 0.1033, 0.2807], ["O", 0.285, 0.246, 0.4858], ["O", 0.7948, 0.7225, 0.3853], ["Be", 0.275, 0.2049, 0.6452], ["Be", 0.8472, 0.621, 0.3778], ["O", 0.4178, 0.8237, 0.8156], ["Be", 0.5855, 0.6295, 0.5414], ["Be", 0.5586, 0.9228, 0.2464], ["O", 0.6702, 0.1652, 0.5073], ["Be", 0.2348, 0.0383, 0.6935], ["Al", 0.3521, 0.1153, 0.4012], ["O", 0.9917, 0.4914, 0.6449], ["Be", 0.6876, 0.627, 0.6195], ["Be", 0.1024, 0.771, 0.6204], ["Be", 0.3711, 0.7304, 0.3153], ["O", 0.0303, 0.9805, 0.342], ["Be", 0.1348, 0.4919, 0.3313], ["O", 0.5586, 0.1913, 0.7169], ["O", 0.8006, 0.3511, 0.43], ["O", 0.7072, 0.7391, 0.5787], ["O", 0.2377, 0.8826, 0.7193], ["O", 0.2285, 0.4834, 0.637], ["O", 0.6831, 0.3331, 0.7981], ["O", 0.9687, 0.2291, 0.6619], ["O", 0.7254, 0.2731, 0.6424], ["O", 0.7007, 0.0291, 0.5932], ["Al", 0.2477, 0.9612, 0.7823], ["O", 0.5233, 0.0183, 0.2158], ["Be", 0.7299, 0.9474, 0.8174], ["Be", 0.3272, 0.825, 0.6894], ["Al", 0.9908, 0.4864, 0.4133], ["O", 0.2124, 0.6314, 0.3011], ["O", 0.4408, 0.3418, 0.7819], ["O", 0.8896, 0.9773, 0.7175], ["Be", 0.3849, 0.9591, 0.2542], ["Be", 0.0101, 0.7533, 0.8121], ["O", 0.6784, 0.0676, 0.8201], ["Be", 0.1534, 0.5745, 0.6404], ["Be", 0.7247, 0.2857, 0.7046], ["O", 0.4489, 0.7562, 0.6058], ["O", 0.2187, 0.428, 0.3549], ["O", 0.7851, 0.5548, 0.6171], ["O", 0.5604, 0.5958, 0.6574], ["Al", 0.873, 0.9056, 0.3737], ["O", 0.8889, 0.288, 0.5587], ["Be", 0.2385, 0.3971, 0.5913], ["O", 0.1342, 0.0884, 0.6692], ["Al", 0.5033, 0.7184, 0.6622], ["O", 0.7582, 0.9263, 0.5165], ["Be", 0.0764, 0.0857, 0.2931], ["Be", 0.7679, 0.9329, 0.5792], ["Be", 0.4769, 0.4353, 0.6645], ["Be", 0.8258, 0.3926, 0.3281], ["Be", 0.3228, 0.8349, 0.5133], ["O", 0.9999, 0.7303, 0.6689], ["O", 0.3287, 0.4871, 0.4448], ["O", 0.7724, 0.4606, 0.7032], ["O", 0.4697, 0.9612, 0.657], ["O", 0.9388, 0.1104, 0.2856], ["Be", 0.514, 0.9883, 0.8181], ["Be", 0.0261, 0.3318, 0.5197], ["O", 0.4717, 0.9037, 0.4823], ["O", 0.8893, 0.9696, 0.8142], ["O", 0.4263, 0.0613, 0.8075], ["Be", 0.4464, 0.3242, 0.5811], ["Be", 0.0752, 0.8126, 0.5338], ["Be", 0.3436, 0.3506, 0.4396], ["O", 0.3138, 0.2549, 0.3917], ["O", 0.3926, 0.7284, 0.7103], ["O", 0.7294, 0.9057, 0.3416], ["O", 0.8361, 0.2605, 0.7373], ["Be", 0.0159, 0.5128, 0.8089], ["Be", 0.8645, 0.5617, 0.5678], ["Al", 0.6515, 0.3479, 0.4003], ["O", 0.0064, 0.1863, 0.4967], ["Be", 0.6132, 0.9728, 0.6407], ["Al", 0.4679, 0.7384, 0.7715], ["O", 0.1378, 0.39, 0.7345], ["O", 0.0338, 0.8671, 0.7645], ["Be", 0.3928, 0.694, 0.5564], ["O", 0.2621, 0.6552, 0.5251], ["O", 0.7012, 0.9272, 0.2428], ["O", 0.3319, 0.347, 0.693], ["O", 0.4832, 0.6718, 0.5184], ["Be", 0.512, 0.5048, 0.783], ["Be", 0.0677, 0.7996, 0.718], ["Al", 0.9696, 0.0661, 0.6621], ["O", 0.7016, 0.8449, 0.8684], ["O", 0.1796, 0.5853, 0.8039], ["Al", 0.8143, 0.342, 0.4966], ["Al", 0.6438, 0.4868, 0.4972], ["Be", 0.9807, 0.297, 0.7176], ["Al", 0.1574, 0.7628, 0.421], ["Be", 0.1701, 0.7334, 0.281], ["O", 0.1317, 0.02, 0.2505], ["Be", 0.586, 0.7925, 0.3722], ["O", 0.1858, 0.6161, 0.4102], ["O", 0.6676, 0.5867, 0.7774], ["O", 0.8884, 0.9417, 0.4373], ["O", 0.8434, 0.5076, 0.8957], ["O", 0.1933, 0.4012, 0.5351], ["Al", 0.509, 0.2255, 0.7766], ["Al", 0.7664, 0.5073, 0.769], ["Be", 0.1667, 0.2583, 0.5064], ["Be", 0.2332, 0.4985, 0.7767], ["O", 0.2335, 0.8427, 0.2369], ["Be", 0.1073, 0.8964, 0.3445], ["O", 0.6577, 0.8814, 0.6705], ["O", 0.3992, 0.5568, 0.7813], ["Be", 0.479, 0.1072, 0.6703], ["O", 0.7573, 0.4709, 0.3536], ["Al", 0.8952, 0.3137, 0.6258], ["Be", 0.7473, 0.7592, 0.4369], ["Be", 0.2556, 0.3096, 0.3478], ["Be", 0.3264, 0.2694, 0.7433], ["O", 0.6467, 0.8518, 0.7684], ["O", 0.3441, 0.0976, 0.6482], ["O", 0.4118, 0.1027, 0.4624], ["Be", 0.1047, 0.6198, 0.517], ["Be", 0.3051, 0.5386, 0.4958], ["Al", 0.7874, 0.2481, 0.803], ["O", 0.1422, 0.9149, 0.5883], ["O", 0.2735, 0.113, 0.7476], ["O", 0.0089, 0.457, 0.4868], ["O", 0.0246, 0.6585, 0.5618], ["Be", 0.5342, 0.1792, 0.3129], ["Be", 0.1263, 0.8827, 0.2555], ["O", 0.92, 0.9884, 0.6027], ["Be", 0.7308, 0.9039, 0.7209], ["O", 0.3617, 0.9215, 0.5637], ["O", 0.945, 0.5981, 0.7881], ["O", 0.229, 0.2249, 0.2998], ["Be", 0.9013, 0.0297, 0.4821], ["O", 0.4078, 0.1771, 0.5561], ["O", 0.5218, 0.1918, 0.3701], ["O", 0.5673, 0.3976, 0.4435], ["Be", 0.6846, 0.3977, 0.6442], ["Be", 0.3057, 0.5595, 0.3942], ["Be", 0.0146, 0.9385, 0.5787], ["Be", 0.3761, 0.851, 0.6106], ["Be", 0.2783, 0.1343, 0.2726], ["O", 0.2208, 0.9288, 0.3879], ["O", 0.291, 0.2972, 0.5995], ["Be", 0.7871, 0.9817, 0.2926], ["Be", 0.5175, 0.063, 0.4867], ["O", 0.9754, 0.6438, 0.4097], ["H", 0.5287, 0.0449, 0.1813], ["H", 0.9595, 0.1954, 0.3031], ["H", 0.7546, 0.9742, 0.2134], ["H", 0.7151, 0.2345, 0.2638], ["H", 0.8678, 0.4475, 0.8749], ["H", 0.8973, 0.5245, 0.926], ["H", 0.6178, 0.7749, 0.8842], ["H", 0.8719, 0.669, 0.8738]]}, "structure_after_r2scan": {"lattice_angstrom": [[11.0, 0.0, 0.0], [-5.5, 9.526, 0.0], [0.0, 0.0, 26.614]], "sites_fractional": [["Mo", 0.1965, 0.6785, 0.0536], ["S", 0.8634, 0.3451, 0.9952], ["S", 0.8628, 0.3452, 0.1124], ["Mo", 0.3625, 0.0114, 0.0533], ["S", 0.0301, 0.6792, 0.9954], ["S", 0.0298, 0.6788, 0.1124], ["Mo", 0.1966, 0.1786, 0.0536], ["S", 0.8633, 0.8454, 0.9949], ["S", 0.8634, 0.8461, 0.1124], ["Mo", 0.3629, 0.5121, 0.0537], ["S", 0.0302, 0.1791, 0.9948], ["S", 0.03, 0.1785, 0.1124], ["Mo", 0.5296, 0.8455, 0.0533], ["S", 0.1961, 0.5117, 0.995], ["S", 0.1964, 0.5121, 0.1125], ["Mo", 0.5296, 0.3463, 0.0536], ["S", 0.1961, 0.012, 0.9948], ["S", 0.1969, 0.0121, 0.1124], ["Mo", 0.6965, 0.6792, 0.0538], ["S", 0.363, 0.3456, 0.9949], ["S", 0.3629, 0.3456, 0.1124], ["Mo", 0.8637, 0.0123, 0.0533], ["S", 0.5298, 0.6786, 0.9948], ["S", 0.5295, 0.6793, 0.1123], ["Mo", 0.6967, 0.1788, 0.0534], ["S", 0.3627, 0.8449, 0.9945], ["S", 0.3627, 0.8447, 0.112], ["Mo", 0.8625, 0.5119, 0.0538], ["S", 0.5298, 0.1792, 0.9948], ["S", 0.5293, 0.179, 0.1116], ["Mo", 0.03, 0.846, 0.0538], ["S", 0.6959, 0.5128, 0.9952], ["S", 0.6962, 0.5125, 0.1125], ["Mo", 0.0298, 0.3453, 0.0538], ["S", 0.6968, 0.0125, 0.9946], ["S", 0.6971, 0.0118, 0.1118], ["O", 0.9564, 0.8552, 0.5295], ["Be", 0.7304, 0.1428, 0.5549], ["Be", 0.8932, 0.5656, 0.6665], ["Be", 0.223, 0.4035, 0.6887], ["Be", 0.9411, 0.9444, 0.7681], ["Be", 0.3143, 0.0308, 0.5868], ["O", 0.7109, 0.6687, 0.4885], ["O", 0.0714, 0.7827, 0.3026], ["Be", 0.7975, 0.7904, 0.527], ["O", 0.4286, 0.6917, 0.3593], ["O", 0.5258, 0.4659, 0.5464], ["Be", 0.8323, 0.8468, 0.8531], ["O", 0.6972, 0.2584, 0.2962], ["O", 0.1623, 0.7909, 0.4882], ["O", 0.9285, 0.3701, 0.8352], ["O", 0.2217, 0.7392, 0.6411], ["Al", 0.5795, 0.8336, 0.4843], ["Be", 0.3613, 0.1742, 0.5021], ["O", 0.969, 0.4254, 0.3453], ["O", 0.4491, 0.8724, 0.2863], ["O", 0.1702, 0.8187, 0.8277], ["O", 0.9046, 0.7592, 0.8581], ["O", 0.7711, 0.4617, 0.5242], ["O", 0.6176, 0.7897, 0.4276], ["Be", 0.2498, 0.7386, 0.8222], ["O", 0.5273, 0.3568, 0.6348], ["O", 0.3983, 0.1025, 0.2782], ["O", 0.2765, 0.2427, 0.4861], ["O", 0.79, 0.7215, 0.3853], ["Be", 0.2683, 0.2017, 0.6456], ["Be", 0.8404, 0.618, 0.3785], ["O", 0.4129, 0.8225, 0.8169], ["Be", 0.5775, 0.6248, 0.5424], ["Be", 0.5558, 0.9197, 0.245], ["O", 0.666, 0.1649, 0.5071], ["Be", 0.2276, 0.0389, 0.6948], ["Al", 0.3466, 0.1134, 0.401], ["O", 0.9866, 0.4896, 0.6472], ["Be", 0.6842, 0.6252, 0.6206], ["Be", 0.0986, 0.7721, 0.6238], ["Be", 0.3682, 0.7287, 0.3141], ["O", 0.0245, 0.9755, 0.3401], ["Be", 0.1311, 0.4912, 0.3298], ["O", 0.5529, 0.1897, 0.7186], ["O", 0.7978, 0.3474, 0.4287], ["O", 0.7003, 0.7329, 0.5791], ["O", 0.2324, 0.8776, 0.7222], ["O", 0.2228, 0.4808, 0.6386], ["O", 0.6792, 0.3325, 0.7997], ["O", 0.962, 0.2265, 0.6631], ["O", 0.72, 0.2715, 0.6435], ["O", 0.6946, 0.0287, 0.5933], ["Al", 0.2427, 0.9601, 0.7842], ["O", 0.5214, 0.0144, 0.2136], ["Be", 0.7244, 0.9468, 0.819], ["Be", 0.3218, 0.8217, 0.6915], ["Al", 0.9868, 0.4849, 0.412], ["O", 0.2105, 0.6296, 0.2988], ["O", 0.4356, 0.3392, 0.7837], ["O", 0.8852, 0.9783, 0.7195], ["Be", 0.3824, 0.958, 0.2521], ["Be", 0.0048, 0.7526, 0.8143], ["O", 0.6732, 0.0665, 0.8219], ["Be", 0.1482, 0.5725, 0.6422], ["Be", 0.7192, 0.2848, 0.7059], ["O", 0.4425, 0.7524, 0.6067], ["O", 0.2137, 0.426, 0.3537], ["O", 0.7814, 0.5522, 0.6179], ["O", 0.5578, 0.595, 0.6591], ["Al", 0.8698, 0.905, 0.3736], ["O", 0.8841, 0.2882, 0.5598], ["Be", 0.2315, 0.3948, 0.5926], ["O", 0.128, 0.0876, 0.6702], ["Al", 0.5001, 0.7175, 0.663], ["O", 0.7529, 0.9235, 0.5169], ["Be", 0.0727, 0.0822, 0.2914], ["Be", 0.7644, 0.9366, 0.5789], ["Be", 0.4731, 0.434, 0.6657], ["Be", 0.8223, 0.3928, 0.3268], ["Be", 0.317, 0.834, 0.5137], ["O", 0.9943, 0.7286, 0.6715], ["O", 0.319, 0.484, 0.4447], ["O", 0.7662, 0.459, 0.7049], ["O", 0.4648, 0.9596, 0.6582], ["O", 0.9342, 0.1053, 0.2832], ["Be", 0.5085, 0.9871, 0.8197], ["Be", 0.0196, 0.3301, 0.5205], ["O", 0.4665, 0.9022, 0.4832], ["O", 0.8845, 0.9705, 0.8164], ["O", 0.421, 0.0605, 0.8094], ["Be", 0.44, 0.3216, 0.581], ["Be", 0.0687, 0.8075, 0.5348], ["Be", 0.326, 0.3442, 0.4391], ["O", 0.305, 0.2511, 0.3916], ["O", 0.3889, 0.7259, 0.7115], ["O", 0.7256, 0.9038, 0.3411], ["O", 0.831, 0.2597, 0.7387], ["Be", 0.0108, 0.5115, 0.8101], ["Be", 0.8593, 0.5579, 0.5681], ["Al", 0.6478, 0.3442, 0.3994], ["O", 0.9997, 0.1835, 0.4983], ["Be", 0.6095, 0.9742, 0.6415], ["Al", 0.4633, 0.7365, 0.773], ["O", 0.1331, 0.3877, 0.7361], ["O", 0.028, 0.8661, 0.7669], ["Be", 0.3872, 0.6926, 0.5566], ["O", 0.2563, 0.6529, 0.5253], ["O", 0.6962, 0.9196, 0.2419], ["O", 0.3287, 0.3463, 0.6946], ["O", 0.4776, 0.6695, 0.5188], ["Be", 0.5063, 0.5023, 0.785], ["Be", 0.0621, 0.796, 0.721], ["Al", 0.9628, 0.0638, 0.6633], ["O", 0.6959, 0.8445, 0.8708], ["O", 0.1743, 0.5839, 0.8057], ["Al", 0.8089, 0.3412, 0.4953], ["Al", 0.6389, 0.4852, 0.4966], ["Be", 0.9756, 0.2945, 0.7189], ["Al", 0.1514, 0.7614, 0.4213], ["Be", 0.1686, 0.7316, 0.2784], ["O", 0.1291, 0.0181, 0.2484], ["Be", 0.5824, 0.7912, 0.3719], ["O", 0.1808, 0.6155, 0.4095], ["O", 0.6623, 0.5852, 0.7797], ["O", 0.8849, 0.9423, 0.437], ["O", 0.8418, 0.5056, 0.898], ["O", 0.1868, 0.3991, 0.5364], ["Al", 0.5049, 0.2243, 0.7784], ["Al", 0.7612, 0.5064, 0.7703], ["Be", 0.1597, 0.2548, 0.5088], ["Be", 0.228, 0.4965, 0.7785], ["O", 0.2315, 0.8411, 0.2342], ["Be", 0.1025, 0.8923, 0.3433], ["O", 0.6537, 0.8821, 0.6714], ["O", 0.3938, 0.5549, 0.7836], ["Be", 0.4724, 0.1043, 0.672], ["O", 0.7526, 0.469, 0.3529], ["Al", 0.8904, 0.3126, 0.6269], ["Be", 0.7421, 0.7576, 0.437], ["Be", 0.2497, 0.3068, 0.3467], ["Be", 0.3207, 0.2678, 0.7451], ["O", 0.6421, 0.851, 0.7699], ["O", 0.338, 0.0952, 0.6497], ["O", 0.4066, 0.1012, 0.4622], ["Be", 0.0983, 0.6154, 0.5173], ["Be", 0.2982, 0.5365, 0.496], ["Al", 0.7825, 0.2464, 0.8042], ["O", 0.1346, 0.911, 0.5903], ["O", 0.266, 0.1104, 0.7491], ["O", 0.0038, 0.4543, 0.4867], ["O", 0.019, 0.6533, 0.5617], ["Be", 0.5299, 0.1782, 0.3115], ["Be", 0.1248, 0.8813, 0.2535], ["O", 0.9137, 0.9858, 0.6037], ["Be", 0.7259, 0.9045, 0.7221], ["O", 0.3543, 0.9174, 0.5649], ["O", 0.9403, 0.5977, 0.7894], ["O", 0.2248, 0.2223, 0.2986], ["Be", 0.8956, 0.0281, 0.4823], ["O", 0.3999, 0.1731, 0.5563], ["O", 0.5153, 0.1898, 0.3688], ["O", 0.5677, 0.3952, 0.443], ["Be", 0.6785, 0.3947, 0.644], ["Be", 0.3002, 0.5583, 0.3935], ["Be", 0.0073, 0.9341, 0.5797], ["Be", 0.3705, 0.8482, 0.6119], ["Be", 0.275, 0.1332, 0.2706], ["O", 0.2154, 0.9264, 0.3873], ["O", 0.2843, 0.2946, 0.6002], ["Be", 0.7831, 0.9765, 0.2915], ["Be", 0.5133, 0.0621, 0.4864], ["O", 0.9692, 0.6411, 0.41], ["H", 0.5393, 0.0588, 0.1815], ["H", 0.9554, 0.1921, 0.2995], ["H", 0.7498, 0.9627, 0.212], ["H", 0.7138, 0.2306, 0.2638], ["H", 0.8618, 0.4441, 0.8762], ["H", 0.9194, 0.5435, 0.9212], ["H", 0.6101, 0.7684, 0.8835], ["H", 0.8611, 0.6678, 0.875]]}, "definitions": "The barrier for holes is the channel's valence edge less the insulator's, and that for electrons is the insulator's conduction edge less the channel's. By our own rule, the glass's valence edge passes over one filled level for every 20 anions, which in oxides usually puts it 0.2 to 0.7 eV under the highest, and with nitrogen can put it further. Its conduction edge passes over up to as many empty levels that are spread over fewer than ten atoms.", "run_times": ["r²SCAN and HSE06 on the channel in our DFT code, 2 runs (3 to 12 atoms): 8 to 30 s each on 16 vCPUs (AMD EPYC, Intel Xeon).", "melt, quench and vibrations of the glass with PET-MAD, 6 runs (147 atoms): 2,526 to 6,368 s each on 4 vCPUs (AMD EPYC).", "r²SCAN relaxation of the glass in our DFT code, 6 runs (147 atoms): 114 to 233 s each on 16 vCPUs (AMD EPYC).", "levels of the glass in our DFT code, once with HSE06 and twice with dielectric-dependent PBE0, 6 runs (147 atoms): 139 to 283 s each on 16 vCPUs (AMD EPYC, Intel Xeon).", "melt and quench of the film with PET-MAD, 16 runs (180 atoms): 2,249 to 5,730 s each on 4 vCPUs (AMD EPYC, Intel Xeon).", "relaxation of the sheet on the film with PET-MAD and D3, 16 runs (216 atoms): 363 to 1,248 s each on 4 vCPUs (AMD EPYC).", "r²SCAN+rVV10 relaxation of the stack in our DFT code, 16 runs (216 atoms): 49 to 238 s each on 16 vCPUs (AMD EPYC, Intel Xeon)."]}